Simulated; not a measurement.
{"formula": "Mg3Au4Al", "space_group": "P4/mmm", "property": "plasma frequency and Fermi velocity", "method": {"name": "r²SCAN", "program": "The DFT code and BoltzTraP2 26.3.1", "known_error": "In our tests on 28 metals, its plasma frequencies missed the measured ones by 13% in the median and were mostly too high, most of all in the magnets Fe and FeSn, at 1.7 and 2.6 times the measured."}, "notes": ["BoltzTraP2 interpolated the bands from 913 irreducible k-points. The sums over the Fermi surface are at 300 K, without spin–orbit coupling. The plasma frequency is Drude's, unscreened. All electrons are taken to have one mean free path λ, which isn't calculated. Correlations that make electrons heavier are left out."], "structure": {"cell": {"a": 4.542, "c": 6.623}, "sites": [["Mg", "1a", 0, 0, 0], ["Mg", "1b", 0, 0, 0.5], ["Mg", "1c", 0.5, 0.5, 0], ["Au", "4i", 0, 0.5, 0.2606], ["Al", "1d", 0.5, 0.5, 0.5]], "relaxed_in": "r²SCAN", "starting_structure": "a calculated one from the Alexandria database"}, "values": {"plasma_frequency_eV": 8.08, "rms_fermi_velocity_1e5_m_per_s": 12.9, "resistivity_times_mean_free_path_1e-16_ohm_m2": 9.94, "lowest_plasma_frequency_eV": 7.83, "highest_plasma_frequency_eV": 8.2, "resistivity_times_mean_free_path_along_best_axis_1e-16_ohm_m2": 9.65, "resistivity_times_mean_free_path_along_worst_axis_1e-16_ohm_m2": 10.6}, "ground_state": {"method": "r²SCAN", "program": "dft", "energy_above_hull_meV_per_atom": 17, "magnetic_order": "none"}, "notes_on_the_results": {"notes": ["The plasma frequency is 8.20 eV in the ab plane and 7.83 along c, with a root mean square of 8.08. On their own k-mesh, these sums have 0.26 states per eV and atom at the Fermi level.", "The resistivity times λ is 9.65 × 10⁻¹⁶ Ω m² in the ab plane and 10.6 along c, with a harmonic mean of 9.94."]}, "run_times": {"this_property": ["r²SCAN single point with band energies, 2 runs (8 atoms, 288 k-points): 19 s (bands at 63 k-points) and 27 s (bands at 144 k-points) on 4 vCPUs (AMD EPYC).", "r²SCAN single point with band energies, 5 runs (8 atoms, 288 k-points): from 11 s (bands at 320 k-points) to 16 s (bands at 913 k-points) on 16 vCPUs (AMD EPYC), summing to 67 s.", "BoltzTraP2, band interpolation and Boltzmann transport, 4 runs (8 atoms, 6 bands): from 12 s (63 irreducible k-points) to 21 s (913 irreducible k-points) on 4 vCPUs, summing to 62 s.", "Together these used 25 vCPU-minutes."]}}